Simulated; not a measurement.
{"formula": "YAlSi", "space_group": "Cmcm", "property": "electric field gradients and quadrupole couplings", "method": {"name": "r²SCAN", "program": "dft", "known_error": "In our tests on 74 crystals, 83 quadrupole couplings of various elements lay typically 10% from the measured ones, and within 25% four times in five, though small ones can be far off."}, "notes": ["The gradients are for atoms at rest. Vzz is the tensor's principal value of largest size. A coupling is the size of eQVzz/h, for the isotope's tabulated quadrupole moment Q (Stone, IAEA, INDC(NDS)-0833, 2021)."], "caution": "Some of these results are doubtful; see the notes after them.", "structure": {"cell": {"a": 3.986, "b": 10.328, "c": 5.709}, "sites": [["Y", "4c", 0, 0.3052, 0.25], ["Al", "4a", 0, 0, 0], ["Si", "4c", 0, 0.5985, 0.25]], "relaxed_in": "r²SCAN", "starting_structure": "a measured one from the Crystallography Open Database"}, "values": {"sites": {"Y": {"Vzz_1e21_V_per_m2": -0.21, "asymmetry": 0.08}, "Al": {"Vzz_1e21_V_per_m2": -1.72, "asymmetry": 0.41, "Vzz_axis": "at 80° to its shortest bond (to Si)", "isotope": "27Al", "quadrupole_coupling_size_MHz": 6.09, "highest_NQR_line_MHz": 1.77}, "Si": {"Vzz_1e21_V_per_m2": -2.18, "asymmetry": 0.88}}}, "ground_state": {"method": "r²SCAN", "program": "dft", "energy_above_hull_meV_per_atom": 0, "magnetic_order": "none"}, "notes_on_the_results": {"notes": ["By Löwdin's projections, Al's p orbital along the axis of Vzz holds 0.89 electrons, and the two across it 0.65 each on average. These counts move charge from anions to cations, so they compare only between sites with like neighbours, and to about 0.03 electron. They can explain a change of tens of percent in a gradient, but no smaller one.", "At Y and Si, a coarser mesh of k-points may change the gradient by up to a quarter, or by 0.04 × 10²¹ V/m² where it is small.", "Where the asymmetry is near 1, Vzz's sign and axis say little."]}, "run_times": {"this_property": ["r²SCAN single point with electric field gradients, 2 runs (6 atoms): 4 s (3,456 k-points) and 6 s (1,728 k-points) on 16 vCPUs.", "r²SCAN single point (6 atoms, 750 k-points): 9 s on 4 vCPUs (AMD EPYC).", "Together these used 3.3 vCPU-minutes."]}}